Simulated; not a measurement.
{"material": "amorphous Al₅₆Hf₄₄ oxynitride with 45% N", "nominal_atomic_percent": {"Al": 23.29, "Hf": 18.3, "N": 26.28, "O": 32.12}, "how_its_cells_were_made": "The learned potential PET-MAD-S 1.6 cooled 6 melts of about 101 atoms (starting temperature 3600 to 4500 K) at 80 to 98 K/ps, with its pressure corrected to DFT's, to 45% of their starting temperature, and then to 300 K in a few ps. VASP, in r²SCAN+rVV10 without spin, then relaxed each glass's atoms and volume at 0 K. Springs kept the hot anions from pairing. So fast a quench leaves more disorder than a real glass has, and the composition may really crystallise or unmix.", "cell": "Number 2 of 6. One cell's values scatter about the glass's.", "atoms_in_the_cell": {"Al": 24, "Hf": 18, "N": 26, "O": 33}, "structure": {"method": "A learned potential's quench, last relaxed in r²SCAN+rVV10 by our DFT code.", "cubic_cell_side_angstrom": 10.568, "positions_angstrom": {"Al": [[2.08, 10.2, 3.24], [4.09, 10.09, 5.26], [7.3, 10.4, 8.82], [1.58, 9.35, 6.55], [8.15, 5.36, 3.71], [0.06, 6.72, 2.38], [8.52, 8.37, 4.02], [3.56, 4.55, 5.26], [4.82, 5.8, 10.24], [4.48, 0.4, 7.62], [0.45, 3.62, 8.91], [0.35, 6.85, 5.53], [5.06, 8.11, 8.25], [6.12, 8.08, 0.68], [8.94, 4.89, 0.52], [7.75, 6.59, 8.88], [8.99, 8.92, 6.69], [2.02, 4.91, 0.75], [2.52, 7.22, 4.13], [4.51, 0.06, 10.21], [8.79, 2.17, 10.12], [9.21, 5.05, 6.88], [9.92, 0.97, 4.15], [5.81, 5.12, 7.39]], "Hf": [[5.43, 10.46, 2.36], [6.05, 2.76, 9.98], [7.82, 2.52, 2.39], [2.14, 8.4, 0.44], [3.28, 3.64, 8.65], [10.01, 8.14, 9.35], [3.44, 2.53, 1.76], [5.65, 7.59, 5.13], [9.01, 1.8, 7.22], [1.77, 1.76, 6.16], [0.53, 4.13, 3.93], [0.34, 2.12, 1.52], [5.06, 5.11, 2.7], [1.43, 0.69, 9.29], [9.07, 9.78, 1.28], [5.75, 2.75, 4.71], [2.13, 6.38, 7.87], [6.92, 0.13, 5.22]], "N": [[6.56, 1.24, 3.42], [5.27, 9.34, 4.11], [3.24, 4.89, 7.09], [9.64, 3.59, 7.76], [1.97, 1.72, 0.38], [0.35, 9.33, 0.36], [4.19, 3.43, 3.56], [5.33, 4.48, 9.03], [9.07, 6.42, 10.12], [0.95, 6.22, 3.91], [1.68, 2.4, 8.09], [5.52, 9.89, 8.78], [4.94, 1.02, 5.91], [7.59, 3.58, 0.53], [1.96, 3.47, 5.13], [10.5, 1.08, 5.87], [4.14, 6.26, 4.23], [5.12, 1.44, 0.81], [3.91, 4.5, 0.86], [8.97, 1.21, 1.14], [7.43, 1.68, 8.96], [1.78, 4.82, 9.46], [6.83, 4.17, 3.38], [9.64, 2.66, 3.38], [1.48, 3.74, 2.14], [2.01, 7.65, 5.99]], "O": [[5.58, 6.85, 7.05], [0.59, 0.46, 2.92], [7.09, 9.15, 1.73], [0.07, 9.26, 7.55], [10.05, 1.25, 9.12], [2.58, 0.02, 7.46], [8.5, 7.84, 7.93], [5.54, 6.51, 1.21], [5.41, 4.26, 5.93], [7.58, 2.02, 5.78], [9.27, 5.16, 5.09], [8.07, 10.38, 7.17], [9.77, 8.14, 5.29], [4.5, 8.95, 6.59], [9.34, 5.39, 2.27], [7.32, 6.92, 3.89], [8.67, 10.24, 3.94], [7.59, 5.38, 7.57], [1.37, 7.64, 9.29], [2.31, 10.27, 5.02], [4.7, 9.16, 0.82], [2.89, 9.94, 9.94], [7.42, 8.71, 5.55], [2.32, 8.52, 2.79], [3.46, 0.6, 2.77], [0.11, 6.09, 7.12], [6.3, 7.35, 9.57], [8.37, 9.5, 9.96], [10.11, 3.5, 10.54], [3.83, 7.06, 9.22], [4.33, 1.71, 8.85], [1.38, 6.53, 1.18], [9.56, 8.12, 2.57]]}}, "density": {"method": "The volume that VASP's r²SCAN+rVV10 gave after the learned potential's quench.", "known_error": "It was 4% from the measured density (root mean square) in 45 oxide glasses and dense films.", "g_per_cm3": 6.69}, "thermal_conductivity": {"method": "Calculated by the harmonic theory of Allen and Feldman, in r²SCAN+rVV10 without spin, by our plane-wave PAW DFT code. That relaxed the cell's atoms again at its volume, to 0.003 eV/Å, and found its force constants by perturbation theory, at 500 eV and Γ. They were interpolated to 4×4×4 wavevectors, with the long-ranged forces of the Born charges. A mode's diffusivity sums its couplings to the others by the heat flux, and we gave that sum's delta function a Gaussian's standard deviation of 1.4 meV, which is four spacings of the lower half of the modes. The modes have Bose–Einstein statistics, and the structure is frozen at every temperature. Anharmonicity, the long free paths of sound waves, any electrons' heat and a film's interfaces are left out.", "known_error": "It usually reads low, and it failed its check on films. For about 55 bulk oxide glasses at room temperature, it gave a median 0.8 of the measured value, and 0.65 to 1.1 for eight in ten. About a quarter of those were measured as diffusivities, which we multiplied by our own heat capacities. For 19 oxide and nitride films the median was 0.8 too, but that range was 0.5 to 1.6, and it predicted the changes between one laboratory's films no better than assuming none. In–Zn and In–Ga–Zn oxides read 0.45 to 0.75, and no oxide of Hf or Zr could be checked. Other temperatures are nearly unchecked, and the cold values can be much lower still, as Si₃N₄'s was at 100 K.", "at_300_k_w_per_m_k": 0.836, "along_x_y_and_z_at_300_k_w_per_m_k": [0.862, 0.778, 0.868], "by_temperature_w_per_m_k": {"100 K": 0.351, "150 K": 0.518, "200 K": 0.653, "250 K": 0.758, "300 K": 0.836, "400 K": 0.939, "500 K": 0.999, "600 K": 1.04}}, "dielectric_response": {"method": "Perturbation theory in r²SCAN+rVV10 by our DFT code, on a shifted 2×2×2 mesh, with the ions' part from the harmonic modes at Γ. One soft mode can dominate that part in a cell.", "known_error": "These weren't themselves checked against measurements. In 356 oxide cells both constants were a median 2% above those of a method in VASP, whose static constant erred by about 25% against measured oxides. That one was 1.6 to 1.8 times too high for five of nine films with much La or Zr, and only 0.4 to 0.6 of the four highest measured constants, those of Nb₂O₅, SrTa₂O₆, LaLuO₃ and a bismuth borate.", "electronic_dielectric_constant": 4.63, "static_dielectric_constant": 16.2, "mean_born_charges_e": {"Al": 2.91, "Hf": 4.54, "N": -2.85, "O": -2.34}}, "run_times": ["r²SCAN+rVV10 relaxation, perturbation theory with a field and Allen–Feldman sums in our DFT code (101 atoms): 591 s on 16 vCPUs (AMD EPYC)."]}